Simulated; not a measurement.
{"formula": "CsSrHF2", "space_group": "P4/mmm", "property": "refractive index and optical absorption", "method": {"name": "r²SCAN by independent particles, moved to HSE06's gap, without excitons, local fields, phonons or spin–orbit coupling", "program": "dft", "known_error": "In our tests on 54 crystals with direct gaps over 1.2 eV, it missed the refractive index measured below the gap by 3% on average, while Abbe numbers were about a quarter too high, and absorption near the edge was often only half the measured."}, "notes": ["The onsets rest on HSE06's gap, which is too narrow in such halides, and leave out excitons, which lower a real edge and so take back part of that error. In our tests on five, that gap lay from 1.5 eV under the measured edge of absorption to 0.3 above it.", "The remaining notes are on the crystal's structure and ground state.", "The gap in r²SCAN is typically 20 to 30% too narrow, by our tests."], "values": {"refractive_index_at_long_wavelengths": 1.56, "electronic_permittivity": 2.44, "refractive_index_at_589_nm": 1.58, "refractive_index_at_589_nm_by_polarisation": {"across c": 1.59, "along c": 1.58}, "birefringence_at_long_wavelengths": 0.002, "birefringence_at_589_nm": 0.005, "abbe_number": 39, "onset_of_direct_absorption_at_1_per_μm_eV": 5.25, "onset_above_band_gap_eV": 0.22, "onset_of_direct_absorption_at_10_per_μm_eV": 5.57, "direct_absorption_at_589_nm_per_μm": 0, "efficiency_of_an_ideal_solar_cell_0.5_μm_thick_by_direct_absorption_percent": 0.0}, "structure": {"cell": {"a": 4.772, "c": 4.808}, "sites": [["Cs", "1a", 0, 0, 0], ["Sr", "1d", 0.5, 0.5, 0.5], ["H", "1c", 0.5, 0.5, 0], ["F", "2e", 0, 0.5, 0.5]], "relaxed_in": "r²SCAN", "starting_structure": "a calculated one from the Alexandria database"}, "ground_state": {"method": "r²SCAN", "program": "dft", "energy_above_hull_meV_per_atom": 40, "magnetic_order": "none"}, "notes_on_the_results": {"notes": ["Every transition is moved up by 0.68 eV, which makes the least direct gap 5.23 eV, as in HSE06. The band gap in HSE06 is 5.03 eV, and without phonons nothing is absorbed between the two.", "The transition across r²SCAN's least direct gap, at R, is allowed: its Kane energy 2|p|²/m is 1.25 eV, as a mean over polarisations (1.9 across c and 0.00 along c).", "Some polarisation reaches 1 per μm at 5.24 eV, and at 5.78 eV all of them do, a spread of 0.54 eV. By axis, it is first reached at 5.24 eV across c and 5.78 eV along c.", "Up to 12 eV, the mean ε₂, smoothed by 0.1 eV, has peaks of 1.7 at 6.5 eV, 1.8 at 9.0 eV and 1.9 at 10.0 eV."]}, "run_times": {"this_property": ["HSE06 single point with band energies (5 atoms, 54 k-points, bands at 3 k-points): 7 s on 16 vCPUs (Intel Xeon).", "r²SCAN single point with independent-particle optics (5 atoms, 150 k-points, 75-point k-mesh for the optics, 44 bands, k·p interpolation between the k-points): 17 s on 4 vCPUs (Intel Xeon).", "r²SCAN single point with independent-particle optics (5 atoms, 150 k-points, 1 k-point for the optics, 18 empty bands): 6 s on 4 vCPUs (Intel Xeon).", "Together these used 3.4 vCPU-minutes."]}}